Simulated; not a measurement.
{"property": "core-level binding energies and their shifts (XPS)", "surface": "bare cubic TaN(100), distorted", "species": "Br2 (bromine), after a reaction on the surface. It is split into 2 × Br (bonded to the surface's Ta). Within the adsorbate 1 Br–Br bond opened.", "structure_from": "r²SCAN+rVV10 in our DFT code relaxed it, after a search with a learned potential. That search was for the whole adsorbate and met this product on the way, so other products may lie lower, and the barrier to it wasn't calculated. In that functional it lies at -5.74 eV from the clean slab and the free adsorbate.", "series": ["Core levels of the products of the adsorption of the halogens on bare cubic TaN(100), distorted, changing the halogen"], "slab": "The slab was cut from the bulk crystal, with 3 atomic layers. The lowest is held at the bulk's places. The best arrangements from annealing with the learned potential PET-MAD-S were at most 0.01 eV lower in DFT. Here its cell has 48 Ta, 48 N and 2 Br in all, on 1.54 nm², which makes 0.65 of the added species per nm². Real cubic TaN has vacancies. This perfect, thin slab distorts, which lifts one top N in four and lowers the energy by about 0.17 eV for each top Ta. That pattern is this cell's, not a measured one, and an adsorbate can change it. The clean face is metastable, as a rearranged form of a slab of 64 atoms lies about 0.9 eV lower in r²SCAN+rVV10.", "definition": "A binding energy is the energy that takes one electron out of that atom's core shell, with the other electrons relaxed and the nuclei held, as in the main line of an X-ray photoelectron spectrum (XPS). It counts from the Fermi level. For a shift from a gas, the clean face's work function is added. A shift is this line less the other, so that a positive one is a higher binding energy. Its initial-state part is the change in the depth of the shell's Kohn–Sham level without a hole, and its final-state part is the rest, which is negative where the hole is better screened. Satellites, multiplets and vibrations are left out.", "method": "Plane-wave PAW DFT in VASP 6.6.1, in r²SCAN, RPBE and PBEsol, all on that one structure, with a cutoff of 450 eV, real-space projectors, Gaussian smearing of 0.15 eV, a Γ-centred 3×3 mesh, and the Coulomb kernel cut off across the vacuum. The PAW files are Ta_pv, N_GW and Br_GW. Each energy is the difference of two self-consistent total energies, with and without the hole (ΔSCF). The hole is spherical and has no spin, and the rest of the core is frozen. The runs have no spin. The electron goes to the Fermi level. Our own classical correction, for a charge and its mirror image with the calculated dipole, takes out the repulsion of the hole's periodic images. Charges are Bader's, from critic2, and count the hole's own. They're only a rough guide to a shift, since a hole makes its atom's basin swell, and the border between two atoms of one element moves easily. So a species' gain of Bader electrons overstates what the hole draws from the slab, most of all where its atom is bonded to the surface. A bond here is a distance within about 0.4 Å of the sum of two covalent radii.", "scale": "The calculation gives only differences, so each functional is made to match one measured line of each element, which no shift depends on: Br 3d5/2 at 77.36 eV in HBr gas (as given by Beach, 1985); Ta 4f7/2 at 21.6 eV from the Fermi level in tantalum (as given by the X-Ray Data Booklet); N 1s at 405.52 eV in NH3 gas (as given by Jana and Herbert, 2023).", "known_errors": "Our lab check was on faces of metals, clean and with atoms or small molecules. r²SCAN missed 19 measured shifts of the substrate's own top atoms by 0.07 eV on average, or 20% of their mean size (RPBE by 0.06 eV and PBEsol by 0.06 eV), and by 0.1 at most, and had the right sign in 15 of the 15 of 0.2 eV or more. It missed 34 binding energies by 0.20 eV on average, or 0.05% (RPBE by 0.26 eV and PBEsol by 0.27 eV), and by 0.7 at most. In a change of those from one species or surface to another it missed by 0.29 eV, or 23% of the changes' mean size. That met our own marks. It had no case like this one, with such a species on this sort of substrate, so these values' errors may be larger. The scale of Ta is set in a metallic crystal, and carries over to other materials less well. On such scales r²SCAN's binding energies of gases were off from measurements by -0.1 to +0.1 eV for Sn, -1.2 to -0.3 eV for Ti, -1.1 to -0.3 eV for Cr, +0.3 to +0.4 eV for Fe and +0.2 to +0.9 eV for Co (at most 0.3%), and no other element was tested. A distance between such a line and another element's has that error too, and shifts between like compounds should be surer. On the molecules by which we chose the PAW files, r²SCAN's shifts differed on average from those of all-electron PySCF, whose whole core relaxes, by 0.08 eV for Br (3%; 4 molecules; 0.01 eV in the final-state part alone), 0.19 eV for Ta (6%; 3 molecules; 0.07 eV in the final-state part alone) and 0.04 eV for N (1%; 8 molecules; 0.02 eV in the final-state part alone). In tests on Al, Cu or Ru, a line moved by 0.02 eV on average and 0.07 at most with the holes twice as far apart, at the same coverage (6 holes, in PBEsol); by 0.01 eV on average and 0.02 at most with a finer k-mesh (6 holes, in PBEsol); by 0.04 eV on average and 0.14 at most with a cutoff of 600 eV and exact projectors (6 holes, in r²SCAN). At the top of a tall species the holes' distance moved one by 0.11 eV. No thicker slab of a metal was tested. No shift of a surface species from a free molecule was checked against measurements, and such a one also has the error of the face's vacuum level. The lines are for this coverage, and include the field of the species in the other cells. In three PBEsol tests outside metals, a quarter of the coverage moved a line by 0.14 to 0.37 eV, or 14 to 27% of the species' change to the vacuum level. A line also depends on its structure: bonds 0.02 Å shorter moved one molecule's Hf 4f by 0.22 eV.", "substrate": {"about": "Its own lines are of a hole in a supercell of 128 atoms of the bulk crystal, at the slab's calculated lattice. The scales' crystals have lattices of their own, so even a pure metal's line can differ a little from the one that sets its scale.", "doubt": "Ta's levels in the clean slab's middle lie 0.8 eV higher than the bulk's, from the Fermi level in r²SCAN. So the slab is probably too thin, or too distorted, and its lines and shifts may be off by as much.", "binding_energy_eV": {"Ta 4f7/2": {"r²SCAN": 24.02, "RPBE": 23.92, "PBEsol": 23.89}, "N 1s": {"r²SCAN": 398.42, "RPBE": 398.45, "PBEsol": 398.64}}, "clean_face's_work_function_eV": {"r²SCAN": 3.28, "RPBE": 3.18, "PBEsol": 3.49}, "work_function_with_the_species_in_r²SCAN_eV": 4.15}, "lines": [{"line": "Br 3d5/2", "atom": "Br1", "which_is": "Br, bonded to Ta of the surface", "atoms_like_it_with_itself": 2, "bond_lengths_ang": {"surface Ta": [2.55]}, "height_over_the_clean_face's_outermost_heavy_atom_ang": 2.0, "binding_energy_eV": {"r²SCAN": 68.71, "RPBE": 68.77, "PBEsol": 68.68}, "shifts": [{"from": "free Br2's Br bonded to Br", "eV": {"r²SCAN": -5.48, "RPBE": -5.44, "PBEsol": -5.3}, "initial-state_part_in_r²SCAN_eV": -2.87, "final-state_part_in_r²SCAN_eV": -2.61}], "in_r²SCAN": {"bader_charge_without_and_with_the_hole_e": [-0.61, 0.02], "species'_gain_of_bader_electrons_with_the_hole": 0.41, "correction_for_the_hole's_images_already_included_eV": -0.03}}, {"line": "Ta 4f7/2", "atom": "Ta2", "which_is": "surface Ta bonded to 5 N, and to Br of the species", "atoms_like_it_with_itself": 2, "bond_lengths_ang": {"N": [2.2, 2.22, 2.23, 2.28, 2.31], "species Br": [2.55]}, "height_over_the_clean_face's_outermost_heavy_atom_ang": -0.5, "binding_energy_eV": {"r²SCAN": 24.0, "RPBE": 23.83, "PBEsol": 23.8}, "shifts": [{"from": "the substrate's own line", "eV": {"r²SCAN": -0.02, "RPBE": -0.08, "PBEsol": -0.09}, "initial-state_part_in_r²SCAN_eV": -0.12, "final-state_part_in_r²SCAN_eV": 0.1}], "in_r²SCAN": {"bader_charge_without_and_with_the_hole_e": [1.94, 1.43], "correction_for_the_hole's_images_already_included_eV": 0.0}}], "agreement_of_the_functionals": {"shifts_whose_sign_they_agree_on": 1, "shifts_whose_sign_they_disagree_on": 0, "other_shifts_within_0.1_eV_of_zero_in_one_or_more": 1, "their_mean_span": "0.13 eV, or 5% of the shifts' mean size"}, "clean_face's_top_atoms'_binding_energies_in_r²SCAN_eV": ["Ta bonded to 5 N, 0.7 Å deep: 23.85"], "structure": {"about": "In Å, with z along the outward normal. The atoms with lines are numbered, and the rest of the species and the slab's nearest atoms follow.", "cell_ang": [[12.409, 0.0, 0.0], [0.0, 12.409, 0.0], [0.0, 0.0, 17.0]], "atoms": ["Br1 0.00 0.00 0.00", "Ta2 -3.03 -3.16 -2.54", "Br -2.79 -3.20 0.00", "N -4.62 -4.65 -2.29", "N -4.47 -1.48 -2.42", "N -1.36 -4.64 -2.63", "N -2.94 -2.90 -4.80", "N -1.42 -1.51 -2.65", "Ta 0.25 -0.05 -2.53", "Ta -4.35 -4.60 -4.64", "Ta -3.04 -6.06 -2.70", "Ta -5.95 -3.04 -2.72", "Ta -1.55 -4.62 -4.81", "Ta -4.64 -1.53 -4.71", "Ta 0.24 -2.95 -2.71", "N 1.82 -1.54 -2.28", "Ta -1.24 -1.52 -4.81", "Ta -3.07 0.17 -2.69", "N 1.70 1.63 -2.43", "N -1.41 1.62 -2.61"]}, "run_times": ["the ground state of a slab in VASP, in PBEsol and then RPBE and then r²SCAN (98 atoms): 2,040 s on 16 vCPUs (Intel Xeon).", "a core hole of a slab in VASP, in PBEsol and then RPBE and then r²SCAN, 2 runs (98 atoms): 2,129 to 2,241 s each on 16 vCPUs (AMD EPYC, Intel Xeon)."]}